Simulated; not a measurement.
{"formula": "Pb4V2O4(Se2O5)(SeO3)4", "space_group": "Fdd2", "property": "the band gap in the modified Becke–Johnson potential, a semilocal stand-in for a hybrid", "method": {"name": "the mBJ potential, starting from the crystal as relaxed in r²SCAN", "program": "VASP 6.6.1", "run_in": "mBJ", "in_general": "Tran and Blaha's potential (2009) is made for gaps. It is self-consistent on the ground state's structure and magnetic order, without spin–orbit coupling. In our tests against measured gaps, it erred by 0.2 eV without bias for 29 common s–p semiconductors, where r²SCAN was 0.55 too low. mBJ averaged 0.7 too low for wide-gap insulators, 0.4 for empty d shells and 1.3 for copper(I). Open d shells can be far off. VASP gives the potential and its levels, and our own scripts find the band edges.", "caveats": ["The authors of mBJ fitted its two parameters to the measured band gaps of 23 solids, and this crystal may have been among them."]}, "structure": {"cell": {"a": 12.318, "b": 25.007, "c": 13.1}, "sites": [["Pb", "16b", 0.1047, 0.2106, 0], ["Pb", "16b", 0.1172, 0.1306, 0.7175], ["V", "16b", 0.11, 0.1324, 0.2564], ["Se", "16b", 0.0972, 0.0599, 0.9587], ["Se", "16b", 0.1075, 0.4495, 0.7252], ["Se", "16b", 0.1188, 0.0292, 0.5074], ["O", "8a", 0, 0, 0.4443], ["O", "16b", 0.0146, 0.4268, 0.5337], ["O", "16b", 0.0281, 0.404, 0.7908], ["O", "16b", 0.0458, 0.208, 0.5627], ["O", "16b", 0.046, 0.0582, 0.8387], ["O", "16b", 0.0598, 0.0564, 0.6112], ["O", "16b", 0.0636, 0.1671, 0.1602], ["O", "16b", 0.0692, 0.2251, 0.8038], ["O", "16b", 0.0723, 0.1563, 0.3949], ["O", "16b", 0.0737, 0.3296, 0.4644], ["O", "16b", 0.0858, 0.3698, 0.205]], "relaxed_in": "r²SCAN", "starting_structure": "a measured one from the Crystallography Open Database"}, "values": {"band_gap_in_mBJ_in_eV": 2.8, "excess_of_the_least_direct_gap_over_the_band_gap_in_mBJ_in_eV": 0}, "notes_on_the_results": {"notes": ["Band gap in mBJ, by VASP, on the structure that r²SCAN gave: 2.80 eV, direct, at Γ.", "The potential's strength c, which follows from the cell's mean of |∇ρ|/ρ, is 1.41. Becke and Johnson's own potential has c = 1.", "Band gap in r²SCAN itself, by our DFT code in the ground state: 2.55 eV, indirect, from Γ to a point near k = (0.6, 0, 0). Here k is in the reciprocal axes of the conventional cell."]}, "run_times": {"this_calculation": ["VASP, mBJ ground state and band-edge search (66 atoms, 9 k-points): 2.0 h on 16 vCPUs (AMD EPYC)."]}}